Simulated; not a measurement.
{"formula": "NbIrPd", "space_group": "Cmcm", "property": "electric field gradients and quadrupole couplings", "method": {"name": "r²SCAN", "program": "our DFT code", "known_error": "These runs use's own PAW data, which differ from the ground state's."}, "notes": ["The gradients are for atoms at rest. Vzz is the tensor's principal value of largest size. A coupling is the size of eQVzz/h, for the isotope's tabulated quadrupole moment Q (Stone, IAEA, INDC(NDS)-0833, 2021).", "Spin–orbit coupling is left out, which can move the gradients at and beside Ir. In our tests it moved some heavy elements' by next to nothing, and Bi's in Bi₂Se₃ by over half."], "caution": "Some of these results are doubtful; see the notes after them.", "structure": {"cell": {"a": 3.547, "b": 12.941, "c": 4.079}, "sites": [["Nb", "4c", 0, 0.095, 0.25], ["Ir", "4c", 0, 0.428, 0.25], ["Pd", "4c", 0, 0.7562, 0.25]], "relaxed_in": "r²SCAN", "starting_structure": "a calculated one from the Alexandria database"}, "values": {"sites": {"Nb": {"Vzz_1e21_V_per_m2": -2.21, "asymmetry": 0.48, "isotope": "93Nb", "quadrupole_coupling_size_MHz": 17.1, "highest_NQR_line_MHz": 2.8}, "Ir": {"Vzz_1e21_V_per_m2": 23.2, "asymmetry": 0.07, "Vzz_axis": "along a", "isotope": "191Ir", "quadrupole_coupling_size_MHz": 458, "highest_NQR_line_MHz": 229}, "Pd": {"Vzz_1e21_V_per_m2": 3.77, "asymmetry": 0.16, "isotope": "105Pd", "quadrupole_coupling_size_MHz": 60.2, "highest_NQR_line_MHz": 18.0}}}, "ground_state": {"method": "r²SCAN", "program": "our DFT code", "energy_above_hull_meV_per_atom": 72, "magnetic_order": "none"}, "notes_on_the_results": {"notes": ["By Löwdin's projections in our DFT code, Ir's d orbitals hold 7.95 electrons, and dxy + dx²−y² − (dxz + dyz)/2 − dz² is +0.02, with z along the axis of Vzz. These counts move charge from anions to cations, so they compare only between sites with like neighbours, and to about 0.03 electron. A positive imbalance makes Vzz more positive, but uneven p orbitals, which aren't counted, often outweigh it.", "The gradient at Pd is what is left of large parts that cancel. In our repeats of gradients over 0.3 × 10²¹ V/m² that passed our other checks, our DFT code's and VASP's sizes differed by over a quarter at 3 of 36 sites of Pd.", "The gradient at Ir is less sure than the known error says.", "At Nb and Pd, a coarser mesh of k-points may change the gradient by up to a quarter, or by 0.04 × 10²¹ V/m² where it is small.", "The remaining notes are on the crystal's structure and ground state.", "Started from a learned potential's guess instead, DFT relaxes the crystal into another form, with space group Cmcm and 15.51 Å³ per atom, which is 41 meV per atom lower, and which the energy above the hull doesn't count."]}, "run_times": {"this_property": ["Our DFT code, r²SCAN single point with electric field gradients (6 atoms, 4,224 k-points): 2.1 min on 4 vCPUs (Intel Xeon).", "Our DFT code, r²SCAN single point with electric field gradients on a coarser k-mesh as a check (6 atoms, 1,944 k-points): 56 s on 4 vCPUs (Intel Xeon).", "Our DFT code, r²SCAN single point (6 atoms, 900 k-points): 32 s on 4 vCPUs (Intel Xeon).", "Together these used 14 vCPU-minutes."]}}